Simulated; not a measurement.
{"reaction": "[Ag(NO₃)(H₂O)₃] + NO₃⁻ ⇌ [Ag(NO₃)₂(H₂O)₂]⁻ + H₂O", "what": "Binding of NO₃⁻, to give Ag(I) with 2 × nitrate, at a net charge of −1", "ligand": {"name": "nitrate", "as_a_neutral_molecule": "HNO₃", "SMILES_without_its_movable_protons,_and_with_its_donors_numbered": "[O-:1][N+]([O-:2])=[O:3]"}, "about": "An equilibrium in water at 25 °C and infinite dilution, of the sort that decides what wet etches, cleans and polishes dissolve and keep in solution. A complex here has one central atom, and is given in its lowest form found, with whatever number of bound waters that has. Ions and ligands are crossed to fill series, so many of these species would really precipitate, polymerise or react further, or form too slowly to be seen, and none of that is considered.", "series": ["Binding of NO₃⁻, to give M(I) with 2 × nitrate, at a net charge of −1", "Binding of L, with a charge of −1, to give Ag(I) with 2 × L, at a net charge of −1", "Binding of NO₃⁻, to give Ag(I) with n × nitrate, at a net charge of +1 − n"], "method": {"solvent": "There are two models of the water, both inside a continuum. The fuller one gives each solute 12 explicit outer waters, beyond any that are bound to its centre. The other has no outer waters. The continuum has no hydrogen bonds, and hydrates small or highly charged ions too weakly, so without outer waters a reaction that neutralises charge is often too favourable by many powers of ten.", "structures": "The learned potential OrbMol-v2, with a cheap continuum and corrections from DFT, searched the number of bound waters, the donors, the protons' places, the shape and the conformation. The lowest forms were then relaxed in B3LYP-D4 by PySCF, in C-PCM water with SMD's radii, with def2-SVP on H to F, def2-TZVP on heavier atoms (less the main groups' f functions), and diffuse functions on N, chalcogens and halogens. They were ranked by their free energy in ωB97M-V, the main method, less 8 kJ/mol for each bound water, which is our estimate of its gain from outer waters. The lowest was given outer waters, as were any close second and any likely form with one or two more bound waters, which may last only among outer ones. The lowest of those was then taken, by that method and the potential's vibrations, or by DFT's own where those were in doubt. It's used in every method. The model with no outer waters uses the form from which that cluster was begun, which needn't be its own lowest. Except under its clusters, a species is described below as it is with no outer waters.", "outer_waters": "The learned potential searched about 250 arrangements of the outer waters on that form, and B3LYP-D4 relaxed the whole of the likeliest cluster in which the solute keeps its protons and ligands. Its vibrations are from one-sided differences of DFT's forces, less the potential's estimate of their anharmonic error. A solute X has the chemical potential of X(H₂O)₁₂, less that of (H₂O)₁₂ at a twelfth of the liquid's concentration. One minimum so stands for the liquid's many arrangements. Bound waters may come off as it relaxes, which leaves more than 12 outer ones, and those further ones are subtracted at water's own chemical potential. The solute's conformation isn't searched again among the waters, so it may keep an inner hydrogen bond that they would really open. A free ligand, or an ion with only water's ligands, usually has the mean of two or three independent searches. Any CCSD(T) value with outer waters is ωB97M-V's, plus what CCSD(T) changes in the reaction without them, in which each proton is for this counted as H₃O⁺ less H₂O. There is none if a species has another form among the waters.", "free_energies": "All methods share the terms for nuclear motion: a rigid rotor with B3LYP-D4's unscaled harmonic vibrations, from differences of its forces, with Grimme's free-rotor entropy for modes under about 100 cm⁻¹. Small imaginary wavenumbers, which waters' nearly free turns often give, count as real. The terms include the spin's multiplicity and the symmetry number, which for a complex and its clusters is that of its donors on the nearest ideal polyhedron, halved if it's chiral and its ligand isn't. A linear complex has the whole molecule's, if that is larger. Other forms, conformers and orbital degeneracy aren't counted. Solutes are at 1 mol/L, and water is the pure liquid.", "energies": "Final energies are single points by PySCF, in the def2-TZVPD basis with density fitting, in SMD's continuum of water at 25 °C, with SMD18's radii for Br and I and at least 2 Å for each metal. Elements past Kr have def2's scalar-relativistic core potentials, and there is no other relativity, no spin–orbit coupling and no counterpoise correction. The second continuum is C-PCM, with 1.2 times the van der Waals radii (1.32 Å for H, and at least 2.4 Å for metals) and no surface tensions. The values in a vacuum are on the same structures. There most ions with two or more negative charges don't bind their last electrons, which only the basis holds in. CCSD(T) is a composite estimate of its basis limit in a vacuum, with ωB97M-V's solvation energy added: Hartree–Fock in quadruple zeta, MP2's correlation extrapolated from triple and quadruple zeta (both by PySCF), and Psi4's DLPNO-CCSD(T) less its local MP2 in triple zeta, with its normal cut-offs, but for a tight one on pairs and looser ones on triples. The bases are jun-cc-pV(n+d)Z for H, B to F and Al to Cl, cc-pwCVnZ for the d block, and aug-cc-pwCVnZ less its highest diffuse shell for the heavier p block, with core potentials from Cu on. The d block's outer cores and the heavier p block's d shells are correlated, and other cores are frozen. On 14 small reactions of ours, the local approximation was 0.014 eV (0.6% of their mean size) from canonical CCSD(T) on average, and at most 0.04 eV (3%), and bound every complex a little too weakly.", "water": "With outer waters, a water molecule's chemical potential is the step from (H₂O)₁₂ to (H₂O)₁₃, by the means of about 16 searches of each. Without them, it's that of one molecule in the continuum, at 55.34 mol/L.", "properties": "Charges, spins and Wiberg's bond orders are of ωB97M-V's orbitals in SMD, in intrinsic atomic orbitals that are built on the free atoms' Hartree–Fock orbitals. The frontier levels are that calculation's too, where the lowest empty one is often a diffuse state, and the dipole is about the centre of mass.", "tests": "Of 464 species that were searched again with twice the starts, 13 came out over 14 kJ/mol lower with outer waters, which is 2.5 powers of ten in a constant, and 13 as much higher. The largest fall was 25 kJ/mol. Of 925 searches of outer waters on ions that had several, 1 ended over 25 kJ/mol above their middle one, or the lower of two. Such a stray is left out, but wouldn't be noticed in a complex with a ligand, which nearly always has only one. In 189 reactions with no outer waters, ωB97M-V/def2-QZVPPD was 2.9 kJ/mol from the main method on average (4.2% of their free energies' mean size). In 189 reactions with no outer waters, ωB97M-V by Psi4 was 0.9 kJ/mol from the main method on average (1.3% of their free energies' mean size).", "runs": "The runs below include those on rival forms, whose warnings needn't apply to the forms that are used."}, "results": [{"model": "with 12 outer waters", "equation": "[Ag(NO₃)(H₂O)₃] + NO₃⁻ ⇌ [Ag(NO₃)₂(H₂O)₂]⁻ + H₂O", "known_error": "Against 553 binding constants that were measured, or follow from measured constants, ωB97M-V's values with 12 outer waters were 2.5 powers of ten off on average (50% of their mean size), with a mean error of +1.8. The other methods' average misses were: PBE0-D3(BJ) 3.3, r²SCAN-D4 2.9, CCSD(T) 2.5 (on 131). Between like-charged cases that differ only in the ion or the ligand, the 2741 changes were off by 67% of their measured mean size, and 92% of the 1754 of a power of ten or more had the right sign. Within one oxidation state, the 2708 changes were off by 67% of their measured mean size, and 92% of the 1736 of a power of ten or more had the right sign. The check of ωB97M-V, whose marks were 2 powers of ten, 50% and 85%, was missed. For the 270 with a ligand that we class, like this one, as binding by one donor, the mean error was +0.3, with a standard deviation of 1.9. For the 16 with this case's charges, the mean error was −0.1, with a standard deviation of 2.0. For the 23 with this ion, the mean error was +0.3, with a standard deviation of 2.7. For the 27 with this ligand, the mean error was +0.6, with a standard deviation of 1.5.", "scatter": "Independent searches of one solute's outer waters scatter by about 6 kJ/mol, which here is a standard deviation of about 1.5 in the value.", "log₁₀ K of binding": {"ωB97M-V": -1.6, "PBE0-D3(BJ)": -1.8, "r²SCAN-D4": -1.8, "CCSD(T)": -1.2}, "agreement": "The 4 methods agree in sign, and span 0.6, or 38% of ωB97M-V's value. They share the structures and the model of the water, whose errors aren't in that spread."}, {"model": "with no outer waters", "equation": "[Ag(NO₃)(H₂O)₃] + NO₃⁻ ⇌ [Ag(NO₃)₂(H₂O)₂]⁻ + H₂O", "known_error": "Against 553 binding constants that were measured, or follow from measured constants, ωB97M-V's values with no outer waters were 9.3 powers of ten off on average (185% of their mean size), with a mean error of +9.3. The other methods' average misses were: PBE0-D3(BJ) 10.0, r²SCAN-D4 10.1, LC-ωPBE-D3(BJ) 10.4, CCSD(T) 9.1 (on 188). Between like-charged cases that differ only in the ion or the ligand, the 2741 changes were off by 121% of their measured mean size, and 93% of the 1754 of a power of ten or more had the right sign. Within one oxidation state, the 2708 changes were off by 120% of their measured mean size, and 93% of the 1736 of a power of ten or more had the right sign. The check of ωB97M-V, whose marks were 2 powers of ten, 50% and 85%, was missed. For the 270 with a ligand that we class, like this one, as binding by one donor, the mean error was +6.9, with a standard deviation of 5.1. For the 16 with this case's charges, the mean error was +8.7, with a standard deviation of 4.2. For the 23 with this ion, the mean error was +4.9, with a standard deviation of 3.1. For the 27 with this ligand, the mean error was +2.0, with a standard deviation of 1.7.", "log₁₀ K of binding": {"ωB97M-V": -1.1, "PBE0-D3(BJ)": -0.7, "r²SCAN-D4": -0.1, "LC-ωPBE-D3(BJ)": -1.3, "CCSD(T)": -0.7}, "agreement": "The 5 methods agree in sign, and span 1.2, or 109% of ωB97M-V's value. They share the structures and the model of the water, whose errors aren't in that spread.", "in_another_continuum": {"ωB97M-V in C-PCM": -0.4}}], "free_energy's_parts_kJ_per_mol": {"ωB97M-V energy in a vacuum": -143.7, "ωB97M-V SMD solvation": 126.0, "B3LYP-D4 nuclear motion, with spin and symmetry": 23.9, "total with no outer waters": 6.2, "ωB97M-V change to the model with outer waters": 2.8, "total with 12 outer waters": 9.0}, "species": [{"species": "[Ag(NO₃)(H₂O)₃]", "spin": "singlet", "coordination_number": 4, "shape": "distorted tetrahedral", "bonds_to_the_centre": [{"donor": "O of NO₃", "B3LYP-D4_lengths_Å": [2.537], "ωB97M-V_bond_orders": [0.07]}, {"donor": "H₂O", "B3LYP-D4_lengths_Å": [2.336, 2.39, 2.412], "ωB97M-V_bond_orders": [0.13, 0.1, 0.1]}], "ωB97M-V_charges_e": {"Ag": 0.77, "NO₃": -0.89, "H₂O, on average": 0.04}, "most_positive_proton": {"on": "O", "ωB97M-V_charge_e": 0.426, "B3LYP-D4_bond_length_Å": 0.971}, "ωB97M-V_levels_eV": {"highest filled": -9.85, "lowest empty": 0.309}, "ωB97M-V_dipole_D": 17.1, "ωB97M-V_SMD_solvation_energy_kJ_per_mol": -146.2, "CCSD_T1_diagnostic": 0.0144, "B3LYP-D4_zero_point_energy_kJ_per_mol": 226.2, "symmetry_number": 3, "searched": {"relaxations by the learned potential": 528, "constitutions ranked by DFT": 23, "forms that DFT began to relax": 13}, "other_forms": [{"form": "[Ag(NO₃)(H₂O)₂]", "spin": "singlet", "shape": "seesaw", "donors": {"O of NO₃": 2, "H₂O": 2}, "free_energy_above_it_with_no_outer_waters_kJ_per_mol": {"ωB97M-V": -9.4, "PBE0-D3(BJ)": -8.4, "r²SCAN-D4": -7.5, "LC-ωPBE-D3(BJ)": -12.0}}, {"form": "[Ag(NO₃)(H₂O)]", "spin": "singlet", "shape": "linear", "donors": {"O of NO₃": 1, "H₂O": 1}, "free_energy_above_it_with_no_outer_waters_kJ_per_mol": {"ωB97M-V": -6.1, "PBE0-D3(BJ)": -8.1, "r²SCAN-D4": -4.7, "LC-ωPBE-D3(BJ)": -12.3}}], "forms_compared_with_outer_waters": {"about": "Each is from its own search, and as DFT left it. Their free energies are by ωB97M-V and the learned potential's vibrations, and are unsure by about 10 kJ/mol. ", "forms": [{"form": "[Ag(NO₃)(H₂O)₃]", "spin": "singlet", "shape": "tetrahedral", "donors": {"O of NO₃": 1, "H₂O": 3}, "free_energy_kJ_per_mol": 0}, {"form": "[Ag(NO₃)(H₂O)₂]", "spin": "singlet", "shape": "T-shaped", "donors": {"O of NO₃": 1, "H₂O": 2}, "free_energy_kJ_per_mol": 22}]}, "its_clusters_with_outer_waters": [{"hydrogen_bonds_given_to_the_outer_waters": 6, "hydrogen_bonds_taken_from_them": 6, "ωB97M-V_charge_on_them_e": 0.09, "B3LYP-D4_bonds_to_the_centre_Å": {"O of NO₃": [2.347], "H₂O": [2.405, 2.448, 2.468]}, "ωB97M-V_chemical_potential_less_that_with_no_outer_waters_kJ_per_mol": -1.6}]}, {"species": "NO₃⁻", "spin": "singlet", "ωB97M-V_most_negative_donor's_charge_e": -0.6, "ωB97M-V_levels_eV": {"highest filled": -9.76, "lowest empty": 1.329}, "ωB97M-V_dipole_D": 0.0, "ωB97M-V_SMD_solvation_energy_kJ_per_mol": -255.6, "CCSD_T1_diagnostic": 0.0188, "B3LYP-D4_zero_point_energy_kJ_per_mol": 36.6, "symmetry_number": 6, "searched": {"relaxations by the learned potential": 132, "constitutions ranked by DFT": 1, "forms that DFT began to relax": 1}, "its_clusters_with_outer_waters": [{"hydrogen_bonds_given_to_the_outer_waters": 0, "hydrogen_bonds_taken_from_them": 5, "ωB97M-V_charge_on_them_e": -0.22, "ωB97M-V_chemical_potential_less_that_with_no_outer_waters_kJ_per_mol": 8.0}, {"hydrogen_bonds_given_to_the_outer_waters": 0, "hydrogen_bonds_taken_from_them": 5, "ωB97M-V_charge_on_them_e": -0.22, "ωB97M-V_chemical_potential_less_that_with_no_outer_waters_kJ_per_mol": 6.3}, {"hydrogen_bonds_given_to_the_outer_waters": 0, "hydrogen_bonds_taken_from_them": 6, "ωB97M-V_charge_on_them_e": -0.24, "ωB97M-V_chemical_potential_less_that_with_no_outer_waters_kJ_per_mol": 8.5}]}, {"species": "[Ag(NO₃)₂(H₂O)₂]⁻", "spin": "singlet", "coordination_number": 4, "shape": "irregular, and nearest to seesaw", "opposite_each_other": ["H₂O and H₂O"], "bonds_to_the_centre": [{"donor": "O of NO₃", "B3LYP-D4_lengths_Å": [2.58, 2.586], "ωB97M-V_bond_orders": [0.07, 0.06]}, {"donor": "H₂O", "B3LYP-D4_lengths_Å": [2.284, 2.288], "ωB97M-V_bond_orders": [0.15, 0.14]}], "ωB97M-V_charges_e": {"Ag": 0.76, "NO₃, on average": -0.88, "H₂O, on average": 0.01}, "most_positive_proton": {"on": "O", "ωB97M-V_charge_e": 0.422, "B3LYP-D4_bond_length_Å": 0.97}, "ωB97M-V_levels_eV": {"highest filled": -9.752, "lowest empty": 0.489}, "ωB97M-V_dipole_D": 14.65, "ωB97M-V_SMD_solvation_energy_kJ_per_mol": -245.1, "CCSD_T1_diagnostic": 0.0164, "B3LYP-D4_zero_point_energy_kJ_per_mol": 208.3, "symmetry_number": 2, "searched": {"relaxations by the learned potential": 264, "constitutions ranked by DFT": 16, "forms that DFT began to relax": 9}, "other_forms": [{"form": "[Ag(NO₃)₂(H₂O)]⁻", "spin": "singlet", "shape": "seesaw", "donors": {"O of NO₃": 3, "H₂O": 1}, "free_energy_above_it_with_no_outer_waters_kJ_per_mol": {"ωB97M-V": -10.8, "PBE0-D3(BJ)": -10.6, "r²SCAN-D4": -10.1, "LC-ωPBE-D3(BJ)": -13.7}}, {"form": "[Ag(NO₃)₂]⁻", "spin": "singlet", "shape": "linear", "donors": {"O of NO₃": 2}, "free_energy_above_it_with_no_outer_waters_kJ_per_mol": {"ωB97M-V": -15.8, "PBE0-D3(BJ)": -15.4, "r²SCAN-D4": -14.5, "LC-ωPBE-D3(BJ)": -21.6}}], "B3LYP-D4_harmonic_wavenumbers_cm⁻¹": "12i 11 22 28 32 39 47 58 68 124 125 203 206 249 296 371 374 518 521 723 723 741 741 823 824 865 872 1108 1108 1340 1343 1402 1404 1586 1588 3354 3364 3803 3805", "B3LYP-D4_atoms_Å": "Ag 0.000 0.000 0.000; O 0.133 0.027 2.576; N 1.149 0.148 3.301; O 2.286 0.291 2.779; O 1.038 0.129 4.540; O -1.027 2.374 0.035; N -2.143 2.743 -0.399; O -2.976 1.891 -0.809; O -2.436 3.952 -0.423; O -2.067 -0.662 -0.711; O 2.281 0.160 0.068; H -2.033 -1.038 -1.605; H -2.486 0.230 -0.810; H 2.702 -0.662 -0.229; H 2.400 0.182 1.051", "forms_compared_with_outer_waters": {"about": "Each is from its own search, and as DFT left it. Their free energies are by ωB97M-V and the learned potential's vibrations, and are unsure by about 10 kJ/mol. ", "forms": [{"form": "[Ag(NO₃)₂(H₂O)₂]⁻", "spin": "singlet", "shape": "tetrahedral", "donors": {"O of NO₃": 2, "H₂O": 2}, "free_energy_kJ_per_mol": 0}, {"form": "[Ag(NO₃)₂(H₂O)]⁻", "spin": "singlet", "shape": "square pyramidal", "donors": {"O of NO₃": 4, "H₂O": 1}, "free_energy_kJ_per_mol": 6}]}, "its_clusters_with_outer_waters": [{"hydrogen_bonds_given_to_the_outer_waters": 2, "hydrogen_bonds_taken_from_them": 8, "ωB97M-V_charge_on_them_e": -0.2, "B3LYP-D4_bonds_to_the_centre_Å": {"O of NO₃": [2.446, 2.469], "H₂O": [2.353, 2.362]}, "ωB97M-V_chemical_potential_less_that_with_no_outer_waters_kJ_per_mol": -0.2}], "the_first_cluster's_B3LYP-D4_atoms_Å": "Ag 0.000 0.000 0.000; O -0.119 0.803 2.332; N 0.784 0.555 3.154; O 1.594 -0.390 2.940; O 0.895 1.233 4.192; O -0.952 1.913 -1.190; N -2.183 2.097 -1.390; O -2.927 1.132 -1.658; O -2.644 3.253 -1.325; O -1.868 -1.270 -0.691; O 2.245 -0.683 0.181; H -1.469 -1.923 -1.324; H -2.336 -0.578 -1.202; H 2.153 -1.643 -0.033; H 2.280 -0.646 1.157; O 1.596 3.812 2.839; H 1.227 3.679 1.932; H 1.167 3.138 3.395; O -5.383 3.552 -2.027; H -4.447 3.391 -1.786; H -5.738 2.669 -2.210; O 4.071 2.633 2.253; H 3.232 3.064 2.538; H 4.144 1.823 2.808; O 4.182 0.297 3.808; H 4.795 -0.355 3.436; H 3.289 -0.046 3.592; O 0.338 -2.847 2.279; H -0.624 -2.657 2.129; H 0.751 -1.968 2.398; O 3.210 1.963 -0.280; H 3.588 2.150 0.616; H 2.946 1.023 -0.246; O 1.466 -3.283 -0.168; H 1.041 -3.260 0.730; H 2.062 -4.048 -0.164; O -0.465 -3.068 -2.123; H -0.895 -3.926 -2.254; H 0.238 -3.228 -1.446; O 0.965 3.520 0.177; H 0.190 3.090 -0.233; H 1.730 2.943 -0.064; O -2.285 -2.249 1.823; H -2.875 -3.017 1.795; H -2.256 -1.909 0.897; O 1.313 -0.855 6.295; H 1.050 -1.663 5.801; H 1.248 -0.132 5.647; O 0.536 -3.257 5.039; H 1.207 -3.938 5.196; H 0.466 -3.193 4.057"}], "run_times": ["a search by a learned potential (OrbMol-v2, with a cheap continuum), with single points by B3LYP-D4 in C-PCM water in PySCF, 3 runs (3 to 11 atoms): 18 to 150 s each on 8 vCPUs (AMD EPYC).", "relaxation of the likeliest forms by B3LYP-D4 in C-PCM water, in PySCF, 4 runs (11 to 15 atoms): 154 to 433 s each on 8 vCPUs (AMD EPYC, Intel Xeon).", "a search by a learned potential (OrbMol-v2, with a cheap continuum), with single points and forces by B3LYP-D4 in C-PCM water in PySCF, 2 runs (11 to 14 atoms): 129 to 237 s each on 8 vCPUs (AMD EPYC).", "relaxation of the likeliest forms by B3LYP-D4 in C-PCM water, in PySCF, 2 runs (3 to 4 atoms): 17 to 21 s each on 4 vCPUs (AMD EPYC).", "vibrations by B3LYP-D4 in C-PCM water, in PySCF, 5 runs (3 to 11 atoms): 5 to 240 s each on 4 vCPUs (AMD EPYC, Intel Xeon).", "def2-TZVPD single points in PySCF, in four functionals in SMD water, and in ωB97M-V also in C-PCM and a vacuum, 12 runs (3 to 15 atoms): 11 to 363 s each on 4 vCPUs (AMD EPYC, Intel Xeon).", "vibrations by B3LYP-D4 in C-PCM water, in PySCF, 3 runs (12 to 15 atoms): 103 to 228 s each on 16 vCPUs (AMD EPYC, Intel Xeon).", "a search of outer waters by a learned potential (OrbMol-v2, with a cheap continuum), 7 runs (40 to 51 atoms): 620 to 1,291 s each on 32 vCPUs (AMD EPYC).", "relaxation with outer waters by B3LYP-D4 in C-PCM water, in PySCF, 7 runs (40 to 51 atoms): 320 to 1,081 s each on 16 vCPUs (AMD EPYC, Intel Xeon).", "def2-TZVPD single points in PySCF, in three functionals in SMD water, 3 runs (47 to 50 atoms): 898 to 963 s each on 16 vCPUs (AMD EPYC, Intel Xeon).", "vibrations with outer waters by B3LYP-D4 in C-PCM water, in PySCF, 7 runs (40 to 51 atoms): 1,091 to 2,654 s each on 32 vCPUs (AMD EPYC, Intel Xeon).", "def2-TZVPD single points in PySCF, in three functionals in SMD water, 3 runs (40 atoms): 1,095 to 1,129 s each on 8 vCPUs (Intel Xeon).", "a search by a learned potential (OrbMol-v2, with a cheap continuum), with single points and forces by B3LYP-D4 in C-PCM water in PySCF (18 atoms): 230 s on 16 vCPUs (AMD EPYC).", "def2-TZVPD single points in PySCF, in three functionals in SMD water (51 atoms): 980 s on 32 vCPUs (Intel Xeon)."]}